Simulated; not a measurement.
{"formula": "SrPtCuGa5", "space_group": "Imm2", "property": "relaxed structure and formation energy", "method": {"name": "r²SCAN", "program": "dft", "known_error": "On alloys and other crystals with few anions or none in our tests, it missed measured formation enthalpies by 0.05 eV per atom and volumes by 1.5% on average. Its competing phases and elements may have used any of our builds. Put on one zero, their energies agreed within 0.13 meV per atom in nine of ten, but about one magnetic run in fifty ended in another state."}, "notes": ["A learned potential took the relaxation's first steps, and DFT finished it. No distortion of lower symmetry was looked for, except any that an order of spins or orbitals brings, so the crystal may be unstable against one.", "The values with spin–orbit coupling rest on a further run, with no atom moved. All the others leave it out.", "The hull is built from a list of measured and predicted phases of these elements, in the same method. Most of those were relaxed by a learned potential and then loosely by DFT, which in a few left the potential's cell as it was.", "In our tests the cohesive energies of 22 transition metals missed by 0.4 eV per atom on average, and a compound carries its elements' errors in proportion.", "The states at the Fermi level are averaged over about 0.1 eV.", "A label such as Ga1 counts that element's sites, in the structure's order.", "The formation energy is relative to fcc Sr (ferromagnetic in r²SCAN, unlike the real metal; the moments lower that metal by about 8 meV per Sr atom), fcc Pt, fcc Cu and α-Ga.", "Our list of phases has no other structure of this formula, so none was compared."], "values": {"formation_energy_eV_per_atom": -0.488, "energy_above_hull_meV_per_atom": 48, "cohesive_energy_eV_per_atom": 3.68, "band_gap_eV": 0.0, "states_at_fermi_level_per_eV_per_atom": 0.28, "unenhanced_sommerfeld_coefficient_mJ_per_K2_per_mol_of_atoms": 0.66, "density_g_per_cm3": 7.87, "volume_Å3_per_atom": 18.33, "magnetic_order": "none", "formation_energy_with_spin_orbit_eV_per_atom": -0.483, "band_gap_with_spin_orbit_eV": 0.0, "states_at_fermi_level_with_spin_orbit_per_eV_per_atom": 0.28, "dimensions_of_bonding": 3, "is_polar": true, "nearest_neighbours_Å": {"Cu–Ga": 2.33, "Pt–Ga": 2.43, "Sr–Cu": 3.25}, "neighbours": {"Sr": "2 Cu at 3.25 Å, 2 Pt at 3.35 Å and 14 Ga at 3.36 to 3.75 Å", "Pt": "7 Ga (1 at 2.43, 2 at 2.53 and 4 at 2.62 Å) and 2 Sr at 3.35 Å", "Cu": "7 Ga (1 at 2.33, 2 at 2.43 and 4 at 2.64 Å) and 2 Sr at 3.25 Å", "Ga1": "1 Cu at 2.33 Å, 1 Pt at 2.43 Å (Cu–Ga–Pt 180°), 8 Ga (4 at 2.81 and 4 at 2.96 Å) and 2 Sr at 3.60 Å", "Ga2": "1 Pt at 2.53 Å, 2 Cu at 2.64 Å, 6 Ga at 2.72 to 2.98 Å and 3 Sr (2 at 3.38 and 1 at 3.75 Å)", "Ga3": "1 Cu at 2.43 Å, 2 Pt at 2.62 Å, 6 Ga at 2.80 to 2.98 Å and 3 Sr (2 at 3.36 and 1 at 3.75 Å)"}, "lowest_mixture_of_other_formulas": [{"formula": "SrPtGa6", "space_group": "P4/mmm", "share_of_atoms": 0.518, "formation_energy_eV_per_atom": -0.552, "structure_is_from": "OQMD"}, {"formula": "SrPtGa3", "space_group": "Cmcm", "share_of_atoms": 0.301, "formation_energy_eV_per_atom": -0.761, "structure_is_by_analogy": true}, {"formula": "Cu9Ga4", "space_group": "P-43m", "share_of_atoms": 0.181, "formation_energy_eV_per_atom": -0.118, "structure_is_from": "the Materials Project"}], "energy_above_that_mixture_meV_per_atom": 48}, "structure": {"cell": {"a": 4.094, "b": 7.206, "c": 9.942}, "sites": [["Sr", "2a", 0, 0, 0], ["Pt", "2b", 0, 0.5, 0.2331], ["Cu", "2b", 0, 0.5, 0.7539], ["Ga", "2b", 0, 0.5, 0.9884], ["Ga", "4d", 0, 0.1891, 0.3515], ["Ga", "4d", 0, 0.1945, 0.65]], "relaxed_in": "r²SCAN", "before_relaxation": {"source": "a calculated one from the Open Quantum Materials Database", "space_group": "Imm2", "cell": {"a": 4.127, "b": 7.335, "c": 10.016}, "sites": [["Sr", "2a", 0, 0, 0], ["Pt", "2b", 0, 0.5, 0.2369], ["Cu", "2b", 0, 0.5, 0.7527], ["Ga", "2b", 0, 0.5, 0.9899], ["Ga", "4d", 0, 0.1877, 0.3482], ["Ga", "4d", 0, 0.194, 0.6511]]}}, "notes_on_the_results": {"notes": ["No moments survive from a start with parallel spins."]}, "run_times": {"relaxation_and_ground_state": ["The learned potential PET-MAD, first guess at the structure, which DFT may not use (8 atoms): 12 s on 4 vCPUs (AMD EPYC).", "r²SCAN single point, 4 runs (8 atoms): from 12 s (288 k-points, light settings) to 25 s (576 k-points) on 4 vCPUs (AMD EPYC), summing to 70 s.", "r²SCAN relaxation, 2 runs (8 atoms): 10 s (288 k-points, 5 steps) and 15 s (576 k-points, 4 steps) on 16 vCPUs (AMD EPYC).", "r²SCAN single point with band energies (8 atoms, 288 k-points, bands at 244 k-points): 15 s on 16 vCPUs (AMD EPYC).", "r²SCAN single point with density of states (8 atoms, 135 k-points, 1,080-point k-mesh for the density of states): 31 s on 4 vCPUs (AMD EPYC).", "r²SCAN+SOC single point with density of states (8 atoms, 135 k-points, 1,080-point k-mesh for the density of states): 36 s on 16 vCPUs (AMD EPYC).", "Together these used 28 vCPU-minutes."]}}